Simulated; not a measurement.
{"material": "amorphous SiO₂/largely crystalline HfO₂ with an oxide layer of 50% Sc and 50% Te", "family": "dipole layers between amorphous silica and largely crystalline hafnia", "design": {"dopant": "Sc", "codopant": "Te", "share": 50}, "added_cations_1e14_per_cm2": {"Sc": 3.63, "Te": 3.63}, "method": "Learned potentials made this structure. NEP89 quenched the two films, and PET-MAD relaxed them, and then, with every mass set to 25 u, melted the middle of the stack at 5000 K, held it at 3200 K for 4.5 ps, cooled it to 1400 K in 9 ps and then to 100 K, and relaxed it. r²SCAN at 500 eV (PAW, Γ point, dipole correction) then relaxed it for up to 12 steps, towards 0.12 eV/Å. Atoms tagged 0 stayed where the potentials put them, and those tagged 2 moved as one body. The undoped stacks' and crystalline oxides' values were calculated beforehand in the DFT code, with the same PAW files. A threshold shift is the vacuum step of a blank, which is the same stack with a layer of HfO₂, less this stack's.", "check_against_measurements": "This method missed its check: for six elements, differences between mean shifts were 0.32 V off, where 0.25 was allowed and predicting no change gives 0.44. That supports a large change's direction, and not its size. The other quantities are unchecked. Measured with Sc alone, in other stacks: −0.05 V for a whole film of its oxide, with fixed charge taken out (Adachi et al., ECS Transactions 11(4), 157, 2007). No measured shift was compared for Te.", "limits": "There is no silicon channel, gate metal or fixed charge, and the layer was put at the interface by hand. The potentials have no explicit long-range electrostatics. PET-MAD's energies favour large dipoles more than r²SCAN's do, so it probably exaggerates differences between layers. The slab's free faces can set its gap. The melt's height is fixed by an assumed volume for each oxide, which the added thickness mostly repeats.", "note": "This is one small glass. Its step scatters from glass to glass by 0.6 to 1.2 V, depending on the layer, so only the mean of many is a prediction. A state's shares are as the DFT code divides it among the atoms, and another division would give other shares.", "zero_of_the_shifts": "The blank only adds HfO₂ to HfO₂, which should shift nothing, yet its vacuum step lies 0.26 ± 0.05 V from that of the stack with no layer, for an unknown cause. So the zero of these shifts is unsure by about that much, and those from the blank were mostly more negative than the measured ones.", "threshold_shift_of_all_cells_V": {"mean": -0.511, "standard_error": 0.065, "cells": 126, "mean_from_the_stack_with_no_layer": -0.248}, "r2SCAN": {"vacuum_step_hafnia_less_silica_eV": -1.479, "slab_gap_eV": 4.03, "highest_filled_state_shares": {"O": 0.79, "Si": 0.01, "Hf": 0.02, "Sc": 0.01, "Te": 0.17}, "lowest_empty_state_shares": {"O": 0.42, "Si": 0.02, "Hf": 0.01, "Sc": 0.1, "Te": 0.45}, "threshold_shift_V": -0.106, "largest_force_left_eV_per_angstrom": 0.089, "dopants": {"Sc": {"effective_coordination_number": 4.61, "oxygen_bond_angstrom": 2.062, "share_of_its_oxygens_on_Si": 0.33, "share_of_its_oxygens_on_Hf": 0.4}, "Te": {"effective_coordination_number": 3.26, "oxygen_bond_angstrom": 1.92, "share_of_its_oxygens_on_Si": 0.33, "share_of_its_oxygens_on_Hf": 0.25}}, "Si_O_Si_bridges": 43, "oxygens_on_one_Si": 10, "O_O_bonds": 0}, "structure_from_the_learned_potentials": {"cell_angstrom": [10.5, 10.5, 30.0], "elements": "O O Si O O O O Si O O O Si O O O Si O Si Si O O O O O O O Si O Si Si O O O Si O O Si O Si O Si O O O O Si O O Si O Si O O O O Si O O Si O O Si Si O O Si Si O Si Si O O O Hf O Hf O Hf Hf Hf Hf Hf O O O O O Hf O O O O O O O Hf O Hf O Hf O Hf O O Hf O Hf O Hf O O O Hf O O O O Hf O O O O O Hf O Hf Hf O O O Hf O Hf O O O O Hf O Hf O O O O O Sc O O O Te O O O Sc Te O Sc Te O Te O Sc O O O O", "tags": "0111011001111001111101001101100101010000011001100000110001111011000011011112221212222212111212112221222111221211112221221212112112111111222221211111111111111111111111", "positions_angstrom": [[8.967, 6.445, 8.534], [0.439, 2.765, 14.684], [0.129, 4.37, 11.68], [5.042, 6.658, 10.156], [9.405, 0.626, 8.42], [9.978, 5.861, 15.323], [9.418, 4.87, 10.694], [9.169, 3.607, 6.665], [5.308, 5.463, 5.706], [4.137, 5.087, 12.219], [7.367, 9.075, 12.659], [7.42, 7.488, 12.242], [5.931, 6.944, 12.542], [7.286, 8.563, 8.298], [1.901, 3.538, 7.947], [10.188, 1.344, 12.118], [8.036, 10.267, 10.396], [2.02, 4.373, 9.348], [9.502, 10.277, 9.738], [2.725, 9.477, 9.999], [4.008, 9.13, 7.787], [3.608, 4.695, 9.46], [6.119, 5.39, 8.139], [0.86, 5.498, 9.208], [6.244, 0.905, 11.674], [8.749, 0.8, 12.673], [3.455, 10.267, 8.782], [4.351, 2.621, 11.335], [10.376, 2.1, 16.057], [6.698, 5.622, 6.587], [3.082, 10.198, 5.625], [0.002, 0.556, 10.734], [2.336, 0.606, 7.958], [7.545, 10.484, 11.904], [7.866, 4.524, 6.24], [10.027, 2.939, 12.179], [9.377, 0.523, 6.793], [7.292, 7.122, 6.232], [1.704, 3.716, 6.344], [3.676, 7.601, 5.491], [1.979, 0.696, 6.364], [3.913, 0.105, 11.978], [8.381, 6.565, 13.146], [3.804, 6.419, 7.671], [4.608, 0.813, 9.305], [1.695, 2.114, 13.92], [2.468, 3.269, 13.115], [8.884, 2.026, 6.341], [8.414, 7.812, 9.208], [9.402, 3.874, 8.25], [4.685, 5.792, 8.862], [0.396, 0.261, 6.216], [1.458, 3.845, 10.804], [3.402, 7.592, 11.923], [2.661, 4.949, 5.782], [9.754, 5.168, 9.155], [0.123, 4.007, 5.983], [0.269, 5.55, 12.803], [4.032, 3.53, 12.68], [6.262, 2.275, 16.234], [7.809, 7.437, 10.667], [7.172, 8.71, 6.664], [9.875, 6.544, 13.856], [2.71, 1.386, 14.907], [8.358, 9.813, 6.295], [4.127, 9.036, 6.17], [3.829, 6.07, 6.088], [2.122, 2.226, 5.788], [4.614, 6.536, 11.722], [4.776, 1.108, 10.983], [5.762, 9.239, 5.998], [9.772, 8.721, 9.403], [6.685, 1.154, 18.584], [7.468, 2.981, 19.332], [3.061, 9.043, 14.042], [3.883, 9.41, 22.974], [0.382, 5.529, 24.454], [2.13, 1.573, 24.077], [3.802, 8.276, 18.953], [7.379, 4.166, 22.984], [5.484, 5.55, 20.295], [2.132, 6.826, 24.082], [9.122, 5.576, 22.502], [7.384, 7.974, 24.509], [9.119, 0.325, 22.491], [0.381, 7.972, 24.504], [3.992, 9.61, 20.794], [0.381, 4.163, 22.979], [7.424, 9.55, 20.756], [2.216, 9.664, 18.884], [4.168, 1.622, 20.257], [5.634, 8.296, 22.693], [5.635, 3.881, 19.068], [2.13, 5.575, 22.498], [0.341, 7.072, 20.65], [0.423, 8.491, 19.098], [7.379, 2.721, 24.506], [7.381, 9.412, 22.974], [9.128, 3.05, 22.69], [9.056, 5.834, 20.334], [9.13, 8.296, 22.69], [0.38, 9.411, 22.975], [7.376, 0.279, 24.448], [0.303, 4.507, 20.834], [7.634, 8.402, 18.819], [0.415, 9.978, 20.787], [9.127, 1.575, 24.076], [5.63, 3.049, 22.692], [2.409, 0.452, 20.412], [5.633, 5.578, 22.5], [1.747, 2.173, 19.778], [3.892, 6.948, 20.525], [0.319, 3.356, 19.058], [7.317, 1.692, 20.884], [3.883, 0.276, 24.447], [2.133, 3.046, 22.687], [0.382, 2.719, 24.499], [8.995, 0.41, 20.458], [5.628, 0.326, 22.488], [3.882, 7.97, 24.504], [8.999, 4.427, 18.858], [2.132, 8.296, 22.69], [9.276, 7.116, 18.725], [5.633, 6.825, 24.087], [7.385, 4.432, 20.873], [3.621, 3.181, 18.871], [5.629, 1.572, 24.077], [1.978, 7.15, 18.715], [3.747, 4.414, 20.805], [0.373, 0.278, 24.447], [5.738, 0.372, 20.282], [8.827, 2.685, 16.187], [2.073, 5.871, 20.383], [0.278, 8.326, 16.982], [4.745, 0.095, 15.707], [9.371, 1.958, 19.324], [7.378, 5.529, 24.464], [9.13, 6.826, 24.086], [3.878, 2.718, 24.506], [3.881, 4.162, 22.981], [2.128, 0.323, 22.494], [1.986, 4.592, 18.784], [3.881, 5.528, 24.456], [7.11, 6.809, 20.026], [4.922, 3.164, 13.958], [6.366, 0.044, 16.873], [3.706, 1.73, 17.619], [5.654, 9.299, 18.76], [2.446, 6.136, 16.005], [2.544, 9.278, 11.992], [1.021, 0.96, 12.962], [10.373, 0.499, 15.969], [4.025, 4.173, 16.885], [9.466, 9.26, 15.711], [4.265, 6.044, 16.416], [0.693, 2.82, 17.213], [0.681, 6.392, 16.768], [3.015, 9.805, 15.761], [3.88, 8.298, 16.804], [7.527, 2.205, 14.86], [7.666, 0.351, 15.197], [4.268, 2.391, 15.819], [9.206, 9.68, 18.892], [7.625, 8.877, 16.872], [4.743, 6.412, 18.282], [10.17, 8.132, 14.122]]}, "structure_after_r2SCAN": {"cell_angstrom": [10.5, 10.5, 30.0], "elements": "O O Si O O O O Si O O O Si O O O Si O Si Si O O O O O O O Si O Si Si O O O Si O O Si O Si O Si O O O O Si O O Si O Si O O O O Si O O Si O O Si Si O O Si Si O Si Si O O O Hf O Hf O Hf Hf Hf Hf Hf O O O O O Hf O O O O O O O Hf O Hf O Hf O Hf O O Hf O Hf O Hf O O O Hf O O O O Hf O O O O O Hf O Hf Hf O O O Hf O Hf O O O O Hf O Hf O O O O O Sc O O O Te O O O Sc Te O Sc Te O Te O Sc O O O O", "tags": "0111011001111001111101001101100101010000011001100000110001111011000011011112221212222212111212112221222111221211112221221212112112111111222221211111111111111111111111", "positions_angstrom": [[8.967, 6.445, 8.534], [0.608, 2.714, 14.645], [0.147, 4.338, 11.659], [5.093, 6.652, 10.143], [9.405, 0.626, 8.42], [10.1, 5.838, 15.284], [9.425, 4.839, 10.69], [9.169, 3.607, 6.665], [5.308, 5.463, 5.706], [4.276, 5.056, 12.214], [7.444, 9.067, 12.686], [7.485, 7.488, 12.257], [5.985, 6.967, 12.542], [7.286, 8.563, 8.298], [1.901, 3.538, 7.947], [10.283, 1.319, 12.084], [8.102, 10.216, 10.399], [2.021, 4.372, 9.343], [9.553, 10.254, 9.717], [2.747, 9.468, 10.004], [4.008, 9.13, 7.787], [3.604, 4.707, 9.467], [6.119, 5.39, 8.139], [0.86, 5.498, 9.208], [6.319, 0.862, 11.662], [8.855, 0.75, 12.657], [3.455, 10.267, 8.782], [4.468, 2.595, 11.318], [10.589, 2.002, 16.009], [6.698, 5.622, 6.587], [3.082, 10.198, 5.625], [0.07, 0.535, 10.694], [2.336, 0.606, 7.958], [7.626, 10.455, 11.901], [7.866, 4.524, 6.24], [10.068, 2.907, 12.178], [9.377, 0.523, 6.793], [7.292, 7.122, 6.232], [1.704, 3.716, 6.344], [3.676, 7.601, 5.491], [1.979, 0.696, 6.364], [3.986, 0.063, 11.962], [8.46, 6.58, 13.16], [3.804, 6.419, 7.671], [4.608, 0.813, 9.305], [1.861, 2.065, 13.868], [2.62, 3.239, 13.085], [8.884, 2.026, 6.341], [8.414, 7.812, 9.208], [9.402, 3.874, 8.25], [4.685, 5.792, 8.862], [0.396, 0.261, 6.216], [1.465, 3.808, 10.781], [3.43, 7.531, 11.872], [2.661, 4.949, 5.782], [9.754, 5.168, 9.155], [0.123, 4.007, 5.983], [0.328, 5.524, 12.762], [4.183, 3.499, 12.665], [6.462, 2.124, 16.21], [7.852, 7.435, 10.679], [7.172, 8.71, 6.664], [9.977, 6.528, 13.823], [2.882, 1.307, 14.828], [8.358, 9.813, 6.295], [4.127, 9.036, 6.17], [3.829, 6.07, 6.088], [2.122, 2.226, 5.788], [4.687, 6.521, 11.713], [4.847, 1.071, 10.974], [5.762, 9.239, 5.998], [9.798, 8.702, 9.356], [6.959, 0.965, 18.533], [7.731, 2.802, 19.284], [3.223, 8.947, 14.006], [4.137, 9.229, 22.922], [0.636, 5.348, 24.402], [2.384, 1.393, 24.026], [4.041, 8.108, 18.879], [7.633, 3.985, 22.932], [5.74, 5.37, 20.244], [2.386, 6.645, 24.03], [9.376, 5.395, 22.451], [7.638, 7.793, 24.457], [9.373, 0.144, 22.439], [0.635, 7.791, 24.453], [4.244, 9.429, 20.742], [0.635, 3.982, 22.928], [7.669, 9.362, 20.702], [2.464, 9.499, 18.834], [4.424, 1.434, 20.182], [5.888, 8.115, 22.642], [5.897, 3.708, 19.018], [2.384, 5.394, 22.447], [0.588, 6.902, 20.604], [0.676, 8.333, 19.056], [7.633, 2.54, 24.455], [7.635, 9.231, 22.923], [9.382, 2.869, 22.639], [9.309, 5.655, 20.278], [9.384, 8.115, 22.639], [0.634, 9.23, 22.924], [7.63, 0.098, 24.397], [0.56, 4.333, 20.789], [7.882, 8.224, 18.764], [0.666, 9.799, 20.737], [9.381, 1.394, 24.025], [5.883, 2.868, 22.641], [2.662, 0.276, 20.366], [5.886, 5.397, 22.449], [2.01, 1.989, 19.716], [4.154, 6.77, 20.453], [0.582, 3.187, 19.02], [7.557, 1.511, 20.832], [4.137, 0.095, 24.396], [2.387, 2.865, 22.636], [0.635, 2.538, 24.448], [9.24, 0.228, 20.406], [5.882, 0.145, 22.437], [4.136, 7.79, 24.453], [9.256, 4.255, 18.81], [2.385, 8.115, 22.638], [9.535, 6.938, 18.663], [5.887, 6.644, 24.035], [7.649, 4.25, 20.824], [3.876, 3.002, 18.816], [5.883, 1.391, 24.026], [2.214, 6.981, 18.666], [4.01, 4.237, 20.759], [0.627, 0.098, 24.395], [5.988, 0.19, 20.233], [9.027, 2.549, 16.181], [2.33, 5.698, 20.333], [0.515, 8.214, 16.936], [4.95, -0.023, 15.608], [9.64, 1.796, 19.321], [7.632, 5.348, 24.413], [9.384, 6.645, 24.035], [4.132, 2.537, 24.455], [4.135, 3.982, 22.93], [2.382, 0.142, 22.443], [2.254, 4.415, 18.756], [4.135, 5.347, 24.404], [7.362, 6.622, 19.962], [5.089, 3.126, 13.931], [6.557, -0.134, 16.834], [3.927, 1.567, 17.549], [5.893, 9.133, 18.691], [2.64, 5.968, 15.988], [2.62, 9.234, 11.987], [1.147, 0.956, 12.887], [10.62, 0.408, 15.896], [4.262, 4.025, 16.838], [9.673, 9.177, 15.687], [4.463, 5.867, 16.341], [0.921, 2.708, 17.161], [0.848, 6.281, 16.716], [3.227, 9.692, 15.723], [4.078, 8.188, 16.739], [7.737, 2.051, 14.869], [7.906, 0.213, 15.21], [4.47, 2.247, 15.74], [9.448, 9.506, 18.842], [7.857, 8.722, 16.833], [4.98, 6.26, 18.187], [10.326, 8.103, 14.066]]}, "run_times": ["melt and quench of 2 cells with the learned potential PET-MAD, 64 runs (166 atoms): 2,055 to 4,814 s each on 4 vCPUs (AMD EPYC, Intel Xeon).", "r²SCAN relaxation, 128 runs (166 atoms): 116 to 928 s each on 16 vCPUs (AMD EPYC, Intel Xeon).", "HSE06 single point, 4 runs (166 atoms): 445 to 542 s each on 16 vCPUs (AMD EPYC)."]}